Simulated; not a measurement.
{"material": "amorphous Sn₅₇In₂₀Si₁₄Zn₉ oxide", "nominal_atomic_percent": {"In": 7.12, "O": 64.41, "Si": 4.98, "Sn": 20.28, "Zn": 3.2}, "how_its_cells_were_made": "The learned potential PET-MAD-S 1.6 cooled 6 melts of about 99 atoms (starting temperature 3300 to 3900 K) at 72 to 86 K/ps, with its pressure corrected to DFT's, to 45% of their starting temperature, and then to 300 K in a few ps. VASP, in r²SCAN+rVV10 without spin, then relaxed each glass's atoms and volume at 0 K. Springs kept the hot anions from pairing. So fast a quench leaves more disorder than a real glass has, and the composition may really crystallise or unmix.", "cell": "Number 4 of 6. One cell's values scatter about the glass's.", "atoms_in_the_cell": {"In": 6, "O": 63, "Si": 5, "Sn": 20, "Zn": 4}, "structure": {"method": "A learned potential's quench, last relaxed in r²SCAN+rVV10 by our DFT code.", "cubic_cell_side_angstrom": 10.786, "positions_angstrom": {"In": [[2.77, 0.22, 9.79], [3.58, 2.54, 4.72], [8.29, 0.94, 3.84], [10.72, 2.58, 10.04], [5.05, 5.98, 2.8], [10.54, 5.39, 1.02]], "O": [[4.73, 9.65, 1.18], [7.32, 10.23, 5.07], [8.69, 9.19, 2.01], [4.9, 1.02, 5.45], [6.68, 4.84, 6.49], [0.09, 5.4, 3.06], [0.69, 7.56, 9.45], [3.26, 7.06, 2.56], [3.8, 4.39, 3.53], [9.19, 1.21, 9.56], [4.84, 9.28, 6.46], [4.06, 7.41, 10.12], [1.76, 4.6, 1.28], [0.94, 7.81, 4.18], [7.21, 0.03, 7.7], [2.1, 9.42, 0.24], [9.68, 0.77, 1.96], [1.24, 10.12, 2.68], [10.58, 6.75, 6.89], [8.37, 5.19, 8.64], [7.43, 1.74, 0.8], [10.19, 0.87, 6.69], [9.9, 10.28, 4.43], [4.42, 4.7, 0.95], [9.57, 3.38, 0.96], [8.43, 2.26, 5.64], [3.62, 9.69, 3.83], [2.35, 9.45, 8.37], [6.93, 5.67, 4.07], [3.93, 3.71, 6.53], [6.98, 10.17, 0.03], [6.06, 8.12, 3.55], [9.19, 7.49, 3.97], [9.72, 4.61, 5.62], [6.02, 4.94, 9.27], [10.33, 9.66, 10.41], [4.73, 6.32, 5.3], [4.9, 9.71, 9.05], [0.43, 7.7, 1.31], [2.48, 7.56, 6.61], [7.13, 4.35, 0.95], [1.41, 1.61, 8.88], [7.03, 2.84, 8.13], [10.61, 2.26, 3.85], [0.05, 4.72, 9.86], [3.1, 3.73, 9.67], [1.15, 9.78, 6.08], [4.14, 6.19, 7.97], [7.1, 7.37, 6.33], [6.22, 0.54, 3.01], [4.15, 1.49, 0.34], [10.05, 3.11, 7.75], [3.93, 1.33, 8.27], [1.59, 4.67, 7.55], [7.89, 2.94, 3.07], [2.73, 2.07, 2.84], [6.23, 6.96, 1.23], [1.38, 1.87, 0.66], [8.79, 6.5, 1.12], [1.7, 5.34, 4.99], [7.05, 7.58, 9.55], [9.69, 9.2, 7.0], [1.78, 2.3, 5.97]], "Si": [[0.71, 8.59, 10.74], [8.04, 3.13, 1.46], [6.33, 6.22, 5.58], [7.0, 4.43, 8.04], [10.4, 10.24, 5.96]], "Sn": [[2.58, 2.83, 7.83], [8.85, 10.73, 0.36], [3.13, 5.56, 6.35], [10.58, 6.27, 4.86], [3.08, 3.1, 0.98], [10.61, 2.7, 5.75], [2.13, 5.51, 3.02], [5.49, 9.93, 4.36], [5.27, 0.29, 7.32], [0.79, 8.39, 7.62], [8.49, 1.58, 7.68], [3.92, 8.24, 8.02], [0.84, 1.26, 2.5], [10.5, 8.86, 2.96], [10.39, 5.09, 7.99], [7.44, 5.91, 10.54], [7.71, 7.52, 2.63], [5.75, 0.62, 1.12], [5.71, 8.55, 10.61], [4.14, 5.41, 9.88]], "Zn": [[7.73, 9.08, 6.61], [2.46, 8.8, 4.97], [7.93, 3.99, 4.72], [3.02, 9.03, 2.03]]}}, "density": {"method": "The volume that VASP's r²SCAN+rVV10 gave after the learned potential's quench.", "known_error": "It was 4% from the measured density (root mean square) in 45 oxide glasses and dense films.", "g_per_cm3": 5.92}, "thermal_conductivity": {"method": "Calculated by the harmonic theory of Allen and Feldman, in r²SCAN+rVV10 without spin, by our plane-wave PAW DFT code. That relaxed the cell's atoms again at its volume, to 0.003 eV/Å, and found its force constants by perturbation theory, at 500 eV and Γ. They were interpolated to 4×4×4 wavevectors, with the long-ranged forces of the Born charges. A mode's diffusivity sums its couplings to the others by the heat flux, and we gave that sum's delta function a Gaussian's standard deviation of 1.1 meV, which is four spacings of the lower half of the modes. The modes have Bose–Einstein statistics, and the structure is frozen at every temperature. Anharmonicity, the long free paths of sound waves, any electrons' heat and a film's interfaces are left out.", "known_error": "It usually reads low, and it failed its check on films. For about 55 bulk oxide glasses at room temperature, it gave a median 0.8 of the measured value, and 0.65 to 1.1 for eight in ten. About a quarter of those were measured as diffusivities, which we multiplied by our own heat capacities. For 19 oxide and nitride films the median was 0.8 too, but that range was 0.5 to 1.6, and it predicted the changes between one laboratory's films no better than assuming none. In–Zn and In–Ga–Zn oxides read 0.45 to 0.75, and no oxide of Hf or Zr could be checked. Other temperatures are nearly unchecked, and the cold values can be much lower still, as Si₃N₄'s was at 100 K.", "at_300_k_w_per_m_k": 0.73, "along_x_y_and_z_at_300_k_w_per_m_k": [0.704, 0.721, 0.766], "by_temperature_w_per_m_k": {"100 K": 0.404, "150 K": 0.536, "200 K": 0.625, "250 K": 0.687, "300 K": 0.73, "400 K": 0.784, "500 K": 0.813, "600 K": 0.831}}, "dielectric_response": {"method": "Perturbation theory in r²SCAN+rVV10 by our DFT code, on a shifted 2×2×2 mesh, with the ions' part from the harmonic modes at Γ. One soft mode can dominate that part in a cell.", "known_error": "These weren't themselves checked against measurements. In 356 oxide cells both constants were a median 2% above those of a method in VASP, whose static constant erred by about 25% against measured oxides. That one was 1.6 to 1.8 times too high for five of nine films with much La or Zr, and only 0.4 to 0.6 of the four highest measured constants, those of Nb₂O₅, SrTa₂O₆, LaLuO₃ and a bismuth borate.", "electronic_dielectric_constant": 3.93, "static_dielectric_constant": 12.9, "mean_born_charges_e": {"In": 3.43, "O": -2.0, "Si": 3.3, "Sn": 3.99, "Zn": 2.29}}, "run_times": ["r²SCAN+rVV10 relaxation, perturbation theory with a field and Allen–Feldman sums in our DFT code (98 atoms): 652 s on 16 vCPUs (AMD EPYC)."]}